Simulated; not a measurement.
{"material": "amorphous SiO₂/largely crystalline HfO₂ with an oxide layer of 75% V and 25% Be", "family": "dipole layers between amorphous silica and largely crystalline hafnia", "design": {"dopant": "Be", "codopant": "V", "share": 75}, "added_cations_1e14_per_cm2": {"Be": 1.81, "V": 5.44}, "method": "Learned potentials made this structure. NEP89 quenched the two films, and PET-MAD relaxed them, and then, with every mass set to 25 u, melted the middle of the stack at 5000 K, held it at 3200 K for 4.5 ps, cooled it to 1400 K in 9 ps and then to 100 K, and relaxed it. r²SCAN at 500 eV (PAW, Γ point, dipole correction) then relaxed it for up to 12 steps, towards 0.12 eV/Å. Atoms tagged 0 stayed where the potentials put them, and those tagged 2 moved as one body. The undoped stacks' and crystalline oxides' values were calculated beforehand in the DFT code, with the same PAW files. A threshold shift is the vacuum step of a blank, which is the same stack with a layer of HfO₂, less this stack's.", "check_against_measurements": "This method missed its check: for six elements, differences between mean shifts were 0.32 V off, where 0.25 was allowed and predicting no change gives 0.44. That supports a large change's direction, and not its size. The other quantities are unchecked. No measured shift was compared for Be. No measured shift was compared for V.", "limits": "There is no silicon channel, gate metal or fixed charge, and the layer was put at the interface by hand. The potentials have no explicit long-range electrostatics. PET-MAD's energies favour large dipoles more than r²SCAN's do, so it probably exaggerates differences between layers. The slab's free faces can set its gap. The melt's height is fixed by an assumed volume for each oxide, which the added thickness mostly repeats.", "note": "This is one small glass. Its step scatters from glass to glass by 0.6 to 1.2 V, depending on the layer, so only the mean of many is a prediction. A state's shares are as the DFT code divides it among the atoms, and another division would give other shares.", "zero_of_the_shifts": "The blank only adds HfO₂ to HfO₂, which should shift nothing, yet its vacuum step lies 0.26 ± 0.05 V from that of the stack with no layer, for an unknown cause. So the zero of these shifts is unsure by about that much, and those from the blank were mostly more negative than the measured ones.", "threshold_shift_of_all_cells_V": {"mean": 0.0, "standard_error": 0.072, "cells": 127, "mean_from_the_stack_with_no_layer": 0.265}, "r2SCAN": {"vacuum_step_hafnia_less_silica_eV": -1.897, "slab_gap_eV": 2.441, "highest_filled_state_shares": {"Si": 0.03, "O": 0.94, "Hf": 0.0, "Be": 0.01, "V": 0.01}, "lowest_empty_state_shares": {"Si": 0.01, "O": 0.25, "Hf": 0.0, "Be": 0.0, "V": 0.73}, "threshold_shift_V": 0.493, "largest_force_left_eV_per_angstrom": 0.452, "dopants": {"Be": {"effective_coordination_number": 3.45, "oxygen_bond_angstrom": 1.579, "share_of_its_oxygens_on_Si": 0.29, "share_of_its_oxygens_on_Hf": 0.14}, "V": {"effective_coordination_number": 3.52, "oxygen_bond_angstrom": 1.713, "share_of_its_oxygens_on_Si": 0.14, "share_of_its_oxygens_on_Hf": 0.43}}, "Si_O_Si_bridges": 46, "oxygens_on_one_Si": 4, "O_O_bonds": 0}, "structure_from_the_learned_potentials": {"cell_angstrom": [10.5, 10.5, 29.0], "elements": "Si O Si O O Si Si O Si O O O O Si O Si O O O O Si O Si O O Si Si Si O O O O Si O O Si O O O Si O O O Si O Si O O O O O O O Si Si O O O O O O O Si Si Si O Si O O Si O O O Hf O O O Hf Hf O Hf O O O O O O O O O O Hf O O O Hf O O O Hf O O O O O Hf O O O Hf O Hf O Hf Hf O Hf O O O O O Hf Hf O Hf Hf O O O Hf O Hf Hf O O Hf O O O Hf O Hf Hf O O O O O O Be O O O O V O O V V V Be O V O O O O V", "tags": "0000110001101111111110100001111010101101010011010100110011100000000011001221112122121221222111111121221122212212212212111222111122122112212221111111111111111111111111111", "positions_angstrom": [[4.75, 7.036, 8.455], [2.42, 5.132, 5.709], [0.911, 1.338, 5.974], [9.968, 1.146, 5.205], [8.285, 0.592, 11.765], [7.333, 5.665, 9.138], [4.015, 5.354, 6.086], [6.361, 6.863, 8.665], [9.177, 10.267, 5.638], [10.321, 8.244, 9.711], [5.578, 0.768, 11.647], [8.077, 5.046, 7.807], [8.966, 6.059, 18.029], [4.228, 0.543, 10.768], [6.398, 4.642, 9.998], [0.284, 8.452, 11.274], [3.004, 4.247, 9.991], [9.672, 7.65, 12.112], [4.555, 0.666, 9.18], [2.234, 8.737, 9.083], [1.622, 4.646, 9.244], [4.184, 5.686, 7.695], [3.009, 8.33, 10.45], [8.884, 2.545, 7.919], [4.571, 6.675, 5.298], [6.017, 2.934, 6.061], [1.333, 4.062, 6.302], [7.005, 1.413, 11.233], [1.801, 7.842, 11.456], [9.464, 6.065, 15.09], [3.731, 9.567, 11.152], [9.097, 10.41, 7.278], [0.495, 3.625, 11.858], [2.568, 8.235, 5.318], [3.026, 1.604, 10.985], [8.727, 3.839, 6.946], [0.232, 9.992, 11.74], [7.01, 1.348, 9.588], [7.56, 3.459, 5.857], [8.295, 6.909, 11.737], [10.188, 4.301, 6.309], [6.581, 6.144, 15.213], [1.618, 2.688, 5.468], [0.97, 7.788, 8.67], [1.339, 6.215, 8.892], [9.836, 0.763, 11.299], [4.386, 8.223, 7.394], [2.06, 3.593, 12.312], [6.209, 0.022, 7.313], [9.835, 0.783, 9.69], [0.701, 8.116, 7.136], [10.209, 9.089, 5.117], [0.452, 4.126, 10.267], [3.175, 3.209, 11.231], [6.171, 10.5, 5.683], [0.667, 1.459, 7.573], [8.36, 6.29, 10.243], [7.168, 2.957, 11.782], [4.106, 7.24, 9.939], [5.818, 1.536, 5.222], [7.659, 10.104, 5.108], [1.819, 3.884, 7.824], [4.148, 8.184, 5.772], [5.887, 1.155, 8.423], [1.2, 8.951, 5.832], [4.926, 4.071, 5.669], [9.696, 1.158, 8.164], [5.078, 9.391, 5.182], [10.262, 4.544, 12.886], [6.068, 4.122, 11.499], [1.77, 10.483, 5.843], [5.759, 2.565, 7.632], [4.137, 7.636, 19.882], [4.299, 2.475, 23.468], [0.299, 9.479, 21.88], [6.7, 4.238, 20.14], [1.391, 5.91, 18.275], [5.005, 9.532, 19.803], [6.965, 7.725, 22.365], [0.867, 8.734, 17.988], [4.302, 5.974, 23.467], [3.156, 0.726, 23.89], [5.204, 3.9, 16.339], [5.598, 7.724, 23.838], [3.95, 5.861, 18.031], [0.301, 5.977, 21.88], [5.55, 9.478, 21.881], [9.024, 2.379, 18.26], [0.346, 4.225, 23.834], [8.075, 2.475, 22.076], [8.078, 5.975, 22.074], [2.617, 4.275, 18.715], [6.69, 7.53, 20.257], [6.999, 0.456, 16.556], [4.114, 4.33, 20.148], [5.301, 5.97, 19.768], [6.514, 2.48, 18.146], [1.406, 0.637, 19.918], [8.406, 4.225, 23.888], [0.036, 6.011, 19.766], [5.547, 2.476, 21.881], [3.157, 7.726, 23.889], [9.412, 7.697, 20.035], [1.476, 7.732, 20.198], [0.296, 2.474, 21.877], [9.551, 2.474, 23.464], [3.155, 4.226, 23.892], [4.126, 0.866, 19.903], [5.597, 4.224, 23.837], [9.554, 9.474, 23.468], [0.057, 9.106, 15.248], [9.55, 5.974, 23.465], [0.349, 0.726, 23.837], [7.953, 4.105, 18.474], [1.714, 4.225, 22.364], [2.827, 9.476, 22.078], [2.776, 1.007, 18.191], [5.55, 5.975, 21.88], [8.011, 4.348, 16.411], [8.972, 9.545, 18.349], [1.4, 4.258, 20.299], [8.408, 0.727, 23.892], [4.301, 9.476, 23.466], [6.964, 0.725, 22.366], [6.448, 5.927, 18.005], [0.011, 9.495, 19.754], [7.901, 7.839, 18.664], [1.658, 0.4, 16.573], [2.824, 2.476, 22.079], [2.828, 5.974, 22.078], [5.241, 2.555, 19.792], [5.597, 0.727, 23.839], [1.714, 0.725, 22.362], [2.647, 7.645, 18.406], [4.312, 1.018, 16.55], [8.076, 9.476, 22.084], [1.716, 7.725, 22.363], [1.377, 2.671, 18.253], [8.407, 7.722, 23.891], [0.348, 7.727, 23.836], [6.963, 4.225, 22.363], [9.439, 4.273, 19.859], [7.828, 0.71, 18.6], [0.008, 2.413, 19.728], [5.7, 5.378, 12.517], [10.436, 2.108, 11.901], [5.134, 8.454, 16.199], [3.858, 2.747, 18.272], [8.08, 5.885, 12.976], [3.424, 9.529, 18.436], [9.367, 5.389, 13.641], [6.891, 7.748, 12.036], [7.823, 7.875, 16.588], [3.981, 6.07, 15.507], [6.929, 9.063, 14.457], [5.722, 1.855, 16.268], [5.903, 2.015, 14.708], [9.38, 0.72, 20.088], [8.252, 6.008, 16.183], [6.169, 6.81, 13.38], [1.234, 9.262, 16.297], [3.974, 7.714, 15.339], [4.761, 7.569, 13.778], [6.664, 9.17, 16.021], [4.692, 3.346, 11.665], [6.45, 9.387, 18.464], [6.64, 0.825, 20.229], [2.61, 8.112, 16.136], [5.194, 5.524, 16.476]]}, "structure_after_r2SCAN": {"cell_angstrom": [10.5, 10.5, 29.0], "elements": "Si O Si O O Si Si O Si O O O O Si O Si O O O O Si O Si O O Si Si Si O O O O Si O O Si O O O Si O O O Si O Si O O O O O O O Si Si O O O O O O O Si Si Si O Si O O Si O O O Hf O O O Hf Hf O Hf O O O O O O O O O O Hf O O O Hf O O O Hf O O O O O Hf O O O Hf O Hf O Hf Hf O Hf O O O O O Hf Hf O Hf Hf O O O Hf O Hf Hf O O Hf O O O Hf O Hf Hf O O O O O O Be O O O O V O O V V V Be O V O O O O V", "tags": "0000110001101111111110100001111010101101010011010100110011100000000011001221112122121221222111111121221122212212212212111222111122122112212221111111111111111111111111111", "positions_angstrom": [[4.75, 7.036, 8.455], [2.42, 5.132, 5.709], [0.911, 1.338, 5.974], [9.968, 1.146, 5.205], [8.292, 0.491, 11.754], [7.324, 5.647, 9.149], [4.015, 5.354, 6.086], [6.361, 6.863, 8.665], [9.177, 10.267, 5.638], [10.311, 8.266, 9.684], [5.572, 0.741, 11.638], [8.077, 5.046, 7.807], [9.31, 4.701, 18.389], [4.215, 0.546, 10.76], [6.392, 4.594, 9.975], [0.28, 8.517, 11.237], [3.01, 4.27, 10.0], [9.603, 7.82, 12.064], [4.541, 0.706, 9.18], [2.23, 8.746, 9.073], [1.641, 4.649, 9.221], [4.184, 5.686, 7.695], [2.997, 8.331, 10.436], [8.884, 2.545, 7.919], [4.571, 6.675, 5.298], [6.017, 2.934, 6.061], [1.333, 4.062, 6.302], [7.019, 1.321, 11.206], [1.772, 7.86, 11.43], [9.565, 4.861, 15.201], [3.723, 9.566, 11.132], [9.097, 10.41, 7.278], [0.46, 3.651, 11.759], [2.568, 8.235, 5.318], [3.036, 1.62, 11.01], [8.727, 3.839, 6.946], [0.304, 10.058, 11.702], [7.03, 1.274, 9.57], [7.56, 3.459, 5.857], [8.323, 6.916, 11.785], [10.188, 4.301, 6.309], [6.901, 4.697, 15.628], [1.618, 2.688, 5.468], [0.97, 7.788, 8.67], [1.34, 6.221, 8.906], [9.833, 0.786, 11.297], [4.386, 8.223, 7.394], [2.008, 3.592, 12.28], [6.209, 0.022, 7.313], [9.83, 0.812, 9.694], [0.701, 8.116, 7.136], [10.209, 9.089, 5.117], [0.457, 4.044, 10.155], [3.169, 3.227, 11.236], [6.171, 10.5, 5.683], [0.667, 1.459, 7.573], [8.327, 6.226, 10.324], [7.186, 2.855, 11.737], [4.092, 7.234, 9.935], [5.818, 1.536, 5.222], [7.659, 10.104, 5.108], [1.819, 3.884, 7.824], [4.148, 8.184, 5.772], [5.887, 1.155, 8.423], [1.2, 8.951, 5.832], [4.926, 4.071, 5.669], [9.696, 1.158, 8.164], [5.078, 9.391, 5.182], [10.216, 4.749, 12.586], [6.115, 4.037, 11.476], [1.77, 10.483, 5.843], [5.759, 2.565, 7.632], [4.473, 6.245, 20.129], [4.622, 1.086, 23.73], [0.621, 8.089, 22.141], [7.036, 2.849, 20.418], [1.727, 4.523, 18.542], [5.336, 8.144, 20.064], [7.288, 6.336, 22.627], [1.171, 7.331, 18.255], [4.624, 4.584, 23.728], [3.478, -0.664, 24.151], [5.468, 2.526, 16.563], [5.921, 6.334, 24.099], [4.278, 4.497, 18.255], [0.624, 4.588, 22.141], [5.872, 8.088, 22.143], [9.384, 0.996, 18.545], [0.669, 2.835, 24.096], [8.398, 1.086, 22.338], [8.4, 4.586, 22.336], [2.952, 2.889, 18.96], [7.015, 6.147, 20.52], [7.331, -0.932, 16.866], [4.444, 2.951, 20.388], [5.64, 4.581, 20.02], [6.866, 1.106, 18.399], [1.753, -0.752, 20.186], [8.728, 2.836, 24.149], [0.356, 4.633, 20.019], [5.869, 1.087, 22.142], [3.48, 6.337, 24.15], [9.755, 6.338, 20.357], [1.812, 6.354, 20.459], [0.618, 1.085, 22.138], [9.873, 1.085, 23.726], [3.477, 2.836, 24.154], [4.469, -0.51, 20.16], [5.919, 2.835, 24.098], [9.876, 8.085, 23.729], [0.397, 7.742, 15.486], [9.873, 4.585, 23.726], [0.672, -0.663, 24.098], [8.318, 2.75, 18.752], [2.037, 2.836, 22.625], [3.15, 8.087, 22.339], [3.131, -0.369, 18.45], [5.872, 4.585, 22.142], [8.494, 2.944, 16.71], [9.314, 8.17, 18.637], [1.744, 2.866, 20.551], [8.73, -0.662, 24.153], [4.624, 8.086, 23.728], [7.287, -0.664, 22.628], [6.789, 4.476, 18.27], [0.36, 8.109, 20.03], [8.267, 6.449, 18.971], [1.966, -0.98, 16.867], [3.147, 1.087, 22.34], [3.151, 4.585, 22.339], [5.582, 1.182, 20.044], [5.92, -0.662, 24.1], [2.036, -0.665, 22.624], [2.98, 6.26, 18.663], [4.645, -0.399, 16.782], [8.399, 8.086, 22.345], [2.038, 6.336, 22.625], [1.735, 1.275, 18.525], [8.73, 6.333, 24.153], [0.671, 6.337, 24.097], [7.286, 2.836, 22.625], [9.787, 2.877, 20.151], [8.202, -0.652, 18.894], [0.36, 1.036, 19.998], [6.059, 5.182, 12.611], [10.325, 2.169, 11.922], [5.449, 7.136, 16.566], [4.222, 1.364, 18.509], [8.23, 6.095, 13.2], [3.759, 8.149, 18.719], [9.389, 5.23, 13.703], [6.815, 7.666, 12.026], [8.118, 6.546, 16.902], [4.382, 4.826, 15.665], [7.14, 7.749, 14.762], [6.007, 0.537, 16.574], [6.314, 0.625, 15.032], [9.722, -0.657, 20.38], [8.461, 4.613, 16.396], [6.313, 6.72, 13.413], [1.537, 7.891, 16.582], [4.26, 6.47, 15.612], [4.811, 6.944, 14.101], [6.961, 7.829, 16.447], [4.675, 3.402, 11.699], [6.782, 7.992, 18.712], [6.974, -0.568, 20.488], [2.927, 6.767, 16.442], [5.478, 4.162, 16.71]]}, "run_times": ["melt and quench of 2 cells with the learned potential PET-MAD, 64 runs (169 atoms): 3,076 to 5,686 s each on 4 vCPUs (AMD EPYC, Intel Xeon).", "r²SCAN relaxation, 127 runs (169 atoms): 107 to 1,197 s each on 16 vCPUs (AMD EPYC, Intel Xeon).", "HSE06 single point, 4 runs (169 atoms): 589 to 665 s each on 16 vCPUs (AMD EPYC)."]}